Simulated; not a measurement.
{"material": "amorphous Ti₀.₉Al₀.₁O₁.₁₉N₀.₅₁ on GaN", "family": "amorphous insulators on GaN and silicon carbide", "design": {"channel": "GaN", "host": "Ti", "guest": "Al", "share": 0.1, "nitrogen": 0.3}, "what": "band alignment of amorphous Ti₀.₉Al₀.₁O₁.₁₉N₀.₅₁ on GaN(0001)", "method": "The line-up is the mean of 10 stacks in r²SCAN, and the insulator's edges are the median of 6 vibrating cells in dielectric-dependent PBE0. All were quenched with the learned potential PET-MAD. The channel's edges are HSE06's, with spin–orbit coupling. The code is our DFT code, but for the channel's lattice and spin–orbit shift and the permittivity, which are VASP's. The interfaces are abrupt, with no interlayer. A stack has a gap if r²SCAN gives it over 0.3 eV at its one k-point. The others are averaged in, and the barriers are unsound if they are the majority. The optical permittivity is from r²SCAN in VASP.", "check_against_measurements": {"summary": "Barriers for holes were compared with 18 photoemission values from three groups, mostly of simple oxides on GaN. A change of insulator within one group's values was 0.63 eV off, against 1.03 eV for predicting no change, but among the metal oxides alone it was hardly better than predicting no change. Barriers for electrons failed the same check (1.6 eV off, no better than no change), and oxynitrides, the interface's own dipole and the other properties are unchecked.", "properties": {"barrier for holes": {"bar": "missed, with an error in a change of 0.63 eV, where 0.5 was allowed and predicting no change gives 1.03", "least_change_taken_as_resolved": "0.65 eV"}}, "failed": {"barrier for electrons": "an error in a change of 1.63 eV, against a bar of 0.50 and 1.60 for predicting no change"}}, "known_limit": "Against 12 measured cases on GaN and SiC, ten of this method's conduction edges were within about 0.8 eV, as often high as low. MgO's was about 3 eV too low, and that of an oxide of Al and Ti 1.5 eV too high. So a change in the barrier for electrons between insulators was no better than predicting none.", "caveats": ["By our own rule, a cell is partly crystallised if its cations' strongest Bragg peak is over half a perfect crystal's. Glassy ones have 0.15 to 0.4 of it, and some lie between.", "The hybrid's gaps of these glasses can miss those of real films by about 2 eV either way. Silica's is 9.9 eV against a measured 8.9 (Afanas'ev and Stesmans, 2000), and MgO's barriers on GaN are 2.3 eV for holes and 0.1 for electrons, against a measured 1.2 and 2.8 (Supardan and colleagues, 2019)."], "why_null": "On GaN, this method put the conduction edge about 3 eV too low for MgO, and 1.5 eV too high for an oxide of Al and Ti, so it gives no barrier for electrons for insulators like those.", "against_photoemission": "This very pair wasn't compared. In the check's TiO₂ on GaN, the insulator's conduction edge over the channel's valence edge is 0.53 eV above one group's measured value, and the barrier for holes is 0.34 eV above one group's measured value. Nitrogen moves the valence edge, and this design may miss by another amount.", "percent_of_stacks_with_a_gap": 100.0, "channel_gap_ev": 3.154, "values": {"electron_barrier_ev": null, "hole_barrier_ev": -0.18, "insulator_gap_ev": 3.245}, "standard_errors_of_sampling": {"electron_barrier_ev": null, "hole_barrier_ev": 0.082, "insulator_gap_ev": 0.127}, "partly_crystallised_but_counted_with_the_rest": {"stacks": "0 of 10", "cells_of_the_glass": "0 of 6"}, "definitions": "The barrier for holes is the channel's valence edge less the insulator's, and that for electrons is the insulator's conduction edge less the channel's. By our own rule, the glass's valence edge passes over one filled level for every 20 anions, which in oxides usually puts it 0.2 to 0.7 eV under the highest, and with nitrogen can put it further. Its conduction edge passes over up to as many empty levels that are spread over fewer than ten atoms.", "run_times": ["r²SCAN and HSE06 on the channel's crystal in our DFT code (4 atoms): 11 s on 16 vCPUs (Intel Xeon).", "melt, quench and vibrations of the glass with PET-MAD, 6 runs (108 atoms): 963 to 1,600 s each on 4 vCPUs (AMD EPYC, Intel Xeon).", "r²SCAN relaxation of the glass in our DFT code, 6 runs (108 atoms): 218 to 569 s each on 16 vCPUs (Intel Xeon).", "levels of the glass in our DFT code, once with HSE06 and twice with dielectric-dependent PBE0, 6 runs (108 atoms): 482 to 728 s each on 16 vCPUs (Intel Xeon).", "melt and quench of the insulator on the channel with PET-MAD, 10 runs (292 atoms): 790 to 1,456 s each on 16 vCPUs (AMD EPYC, Intel Xeon).", "r²SCAN relaxation of the stack in our DFT code, 10 runs (382 atoms): 451 to 1,203 s each on 16 vCPUs (Intel Xeon)."]}